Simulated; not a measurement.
{"material": "amorphous Ba₀.₈Si₀.₂O₁.₂ on GaN", "family": "amorphous insulators on GaN and silicon carbide", "design": {"channel": "GaN", "host": "Ba", "guest": "Si", "share": 0.2, "nitrogen": 0}, "what": "one cell of amorphous Ba₀.₈Si₀.₂O₁.₂", "formula": "Ba36O54Si9", "method": "Quenched from the melt with the learned potential PET-MAD, which also gave the vibrations, and relaxed with its cell in r²SCAN (our DFT code). The gap with vibrations is from one snapshot, so its difference from the gap at rest is noisy. A gap is at Γ. It passes over one filled level for every 20 anions, and up to as many empty ones that are spread over fewer than ten atoms. Our DFT code is version 0.2.0, and VASP is version 6.6.1, in our patched build r10. PET-MAD gives forces in two ways, as the gradient of its energy and by a quicker direct prediction, which needn't agree with it. This cell was quenched with the gradient, and the glasses in the method's own check against measurements with the direct forces. The optical permittivity is from r²SCAN in VASP.", "check_against_measurements": {"summary": "Barriers for holes were compared with 18 photoemission values from three groups, mostly of simple oxides on GaN. A change of insulator within one group's values was 0.63 eV off, against 1.03 eV for predicting no change, but among the metal oxides alone it was hardly better than predicting no change. Barriers for electrons failed the same check (1.6 eV off, no better than no change), and oxynitrides, the interface's own dipole and the other properties are unchecked.", "properties": {"barrier for holes": {"bar": "missed, with an error in a change of 0.63 eV, where 0.5 was allowed and predicting no change gives 1.03", "least_change_taken_as_resolved": "0.65 eV"}}, "failed": {"barrier for electrons": "an error in a change of 1.63 eV, against a bar of 0.50 and 1.60 for predicting no change"}}, "known_limit": "Against 12 measured cases on GaN and SiC, ten of this method's conduction edges were within about 0.8 eV, as often high as low. MgO's was about 3 eV too low, and that of an oxide of Al and Ti 1.5 eV too high. So a change in the barrier for electrons between insulators was no better than predicting none.", "caveats": ["By our own rule, a cell is partly crystallised if its cations' strongest Bragg peak is over half a perfect crystal's. Glassy ones have 0.15 to 0.4 of it, and some lie between.", "The hybrid's gaps of these glasses can miss those of real films by about 2 eV either way. Silica's is 9.9 eV against a measured 8.9 (Afanas'ev and Stesmans, 2000), and MgO's barriers on GaN are 2.3 eV for holes and 0.1 for electrons, against a measured 1.2 and 2.8 (Supardan and colleagues, 2019)."], "quench_ps": 13.8, "partly_crystallised": false, "density_g_cm3": 4.935, "optical_permittivity_zz": 3.279, "gap_ev": {"r2scan": 2.712, "hse06": 3.588, "dielectric_dependent_pbe0": 4.752, "dielectric_dependent_pbe0_with_vibrations": 4.591}, "cations": {"Ba": {"anions_around": 5.722, "median_bond_angstrom": 2.736}, "Si": {"anions_around": 4.0, "median_bond_angstrom": 1.643}}, "largest_force_left_ev_angstrom": 0.029, "structure_from_learned_potential": {"lattice_angstrom": [[12.74, 0.0, 0.0], [0.0, 12.74, 0.0], [0.0, 0.0, 12.74]], "sites_fractional": [["Ba", 0.8376, 0.1556, 0.673], ["O", 0.0212, 0.4883, 0.6387], ["O", 0.4073, 0.3179, 0.1157], ["Ba", 0.3911, 0.3812, 0.3111], ["Ba", 0.6427, 0.8941, 0.9793], ["Ba", 0.3589, 0.8748, 0.0963], ["Ba", 0.0046, 0.1645, 0.9665], ["Ba", 0.2356, 0.1749, 0.1633], ["O", 0.3216, 0.2373, 0.7168], ["O", 0.6026, 0.4021, 0.2993], ["O", 0.7511, 0.5926, 0.7729], ["Ba", 0.861, 0.8903, 0.5094], ["O", 0.7279, 0.3722, 0.9156], ["Si", 0.2121, 0.5912, 0.2095], ["O", 0.5202, 0.7576, 0.0501], ["Ba", 0.134, 0.1595, 0.7076], ["Ba", 0.4516, 0.5918, 0.1357], ["O", 0.2939, 0.4135, 0.4867], ["Ba", 0.3978, 0.184, 0.5349], ["Ba", 0.244, 0.4047, 0.667], ["O", 0.204, 0.9527, 0.2177], ["O", 0.3026, 0.8834, 0.8788], ["Si", 0.7338, 0.7199, 0.7787], ["O", 0.5593, 0.0265, 0.8292], ["Ba", 0.7528, 0.3194, 0.4224], ["Ba", 0.5341, 0.1075, 0.2576], ["Si", 0.6231, 0.5274, 0.3214], ["O", 0.9691, 0.0173, 0.6438], ["Ba", 0.0549, 0.4256, 0.0855], ["Ba", 0.4223, 0.6981, 0.8554], ["Ba", 0.1345, 0.6304, 0.7499], ["O", 0.6222, 0.168, 0.447], ["Si", 0.6382, 0.0442, 0.476], ["O", 0.1529, 0.8959, 0.0232], ["Ba", 0.8921, 0.469, 0.8572], ["Ba", 0.5762, 0.9123, 0.6793], ["O", 0.5131, 0.5859, 0.351], ["Ba", 0.3759, 0.0976, 0.8544], ["O", 0.739, 0.8791, 0.1452], ["O", 0.5187, 0.9982, 0.4989], ["Ba", 0.6965, 0.6286, 0.0078], ["O", 0.1023, 0.5409, 0.913], ["O", 0.9116, 0.2628, 0.1273], ["O", 0.0222, 0.9426, 0.4176], ["O", 0.7916, 0.7676, 0.8846], ["Ba", 0.361, 0.6239, 0.4945], ["Ba", 0.5717, 0.4284, 0.8191], ["Si", 0.9797, 0.3658, 0.6327], ["O", 0.3224, 0.5835, 0.7202], ["O", 0.2571, 0.7919, 0.4942], ["Si", 0.4751, 0.2335, 0.0487], ["Si", 0.9446, 0.2783, 0.2513], ["Ba", 0.6172, 0.81, 0.2767], ["O", 0.8462, 0.0855, 0.8601], ["O", 0.0819, 0.5936, 0.2089], ["Ba", 0.8335, 0.5878, 0.5675], ["Ba", 0.9205, 0.915, 0.8101], ["O", 0.7091, 0.0281, 0.5827], ["O", 0.8983, 0.3955, 0.285], ["O", 0.2525, 0.4815, 0.1551], ["O", 0.8778, 0.5492, 0.0514], ["O", 0.4778, 0.2691, 0.9247], ["O", 0.1054, 0.8102, 0.8415], ["O", 0.6649, 0.5794, 0.2082], ["O", 0.2457, 0.5883, 0.333], ["O", 0.4173, 0.1175, 0.0596], ["Ba", 0.1486, 0.9019, 0.611], ["O", 0.048, 0.0508, 0.1221], ["Ba", 0.8719, 0.6016, 0.265], ["Ba", 0.7336, 0.3734, 0.1197], ["O", 0.0201, 0.8504, 0.1732], ["Ba", 0.0796, 0.1246, 0.4219], ["O", 0.4681, 0.9229, 0.2498], ["Ba", 0.0364, 0.6987, 0.0278], ["O", 0.3578, 0.177, 0.3364], ["O", 0.4969, 0.5378, 0.9492], ["O", 0.073, 0.2833, 0.2669], ["Ba", 0.3338, 0.9512, 0.3913], ["O", 0.7812, 0.7793, 0.6751], ["O", 0.6976, 0.9792, 0.3813], ["Ba", 0.2994, 0.4072, 0.9593], ["O", 0.6079, 0.7449, 0.7946], ["O", 0.0577, 0.2982, 0.555], ["O", 0.1668, 0.2745, 0.9979], ["O", 0.8578, 0.3671, 0.5918], ["Si", 0.1046, 0.9387, 0.1387], ["O", 0.9307, 0.6954, 0.4363], ["O", 0.1382, 0.0155, 0.8508], ["Ba", 0.1092, 0.4412, 0.4042], ["O", 0.2322, 0.0637, 0.5535], ["O", 0.7179, 0.5394, 0.407], ["Ba", 0.6767, 0.1702, 0.9098], ["O", 0.8922, 0.1893, 0.3264], ["O", 0.5963, 0.2196, 0.0918], ["Ba", 0.8704, 0.9937, 0.2316], ["O", 0.2609, 0.6905, 0.1454], ["Si", 0.1779, 0.9025, 0.8945], ["Ba", 0.1017, 0.7728, 0.3517], ["O", 0.9842, 0.3074, 0.7481]]}, "structure_after_r2scan": {"lattice_angstrom": [[12.332, 0.157, -0.249], [0.157, 12.712, -0.211], [-0.249, -0.211, 13.02]], "sites_fractional": [["Ba", 0.8465, 0.1686, 0.645], ["O", 0.0275, 0.493, 0.5892], ["O", 0.4142, 0.2992, 0.1261], ["Ba", 0.3808, 0.3882, 0.3116], ["Ba", 0.6505, 0.8776, 0.0123], ["Ba", 0.3628, 0.8773, 0.0998], ["Ba", 0.0165, 0.1465, 0.9775], ["Ba", 0.2399, 0.1708, 0.1714], ["O", 0.3408, 0.2585, 0.7332], ["O", 0.6006, 0.3933, 0.31], ["O", 0.83, 0.6123, 0.7841], ["Ba", 0.8716, 0.8889, 0.5072], ["O", 0.7013, 0.3757, 0.9109], ["Si", 0.208, 0.5953, 0.2115], ["O", 0.5146, 0.7449, 0.0282], ["Ba", 0.1381, 0.1662, 0.7037], ["Ba", 0.4464, 0.5901, 0.1223], ["O", 0.2947, 0.4022, 0.4928], ["Ba", 0.3992, 0.1986, 0.5391], ["Ba", 0.2405, 0.4228, 0.6677], ["O", 0.2078, 0.9514, 0.2223], ["O", 0.3029, 0.8771, 0.8845], ["Si", 0.768, 0.7269, 0.7905], ["O", 0.5781, 0.0085, 0.8483], ["Ba", 0.7653, 0.3275, 0.4238], ["Ba", 0.5493, 0.114, 0.2771], ["Si", 0.6145, 0.5218, 0.3188], ["O", 0.993, 0.0153, 0.6295], ["Ba", 0.043, 0.4317, 0.0883], ["Ba", 0.4206, 0.6963, 0.8403], ["Ba", 0.0942, 0.633, 0.7595], ["O", 0.6406, 0.1715, 0.4812], ["Si", 0.6452, 0.0442, 0.4975], ["O", 0.1554, 0.9339, 0.0225], ["Ba", 0.889, 0.4342, 0.853], ["Ba", 0.5947, 0.9021, 0.6922], ["O", 0.4992, 0.5808, 0.3442], ["Ba", 0.3829, 0.0852, 0.8568], ["O", 0.7527, 0.8172, 0.1779], ["O", 0.5228, 0.0025, 0.5164], ["Ba", 0.6792, 0.5958, 0.9729], ["O", 0.0887, 0.5353, 0.9135], ["O", 0.9072, 0.2642, 0.1175], ["O", 0.9935, 0.9531, 0.3814], ["O", 0.8095, 0.7909, 0.8965], ["Ba", 0.349, 0.6272, 0.4923], ["Ba", 0.5263, 0.3829, 0.8112], ["Si", 0.9773, 0.3791, 0.6155], ["O", 0.2908, 0.6151, 0.696], ["O", 0.2602, 0.8063, 0.4813], ["Si", 0.4787, 0.21, 0.0588], ["Si", 0.9403, 0.2779, 0.2411], ["Ba", 0.6192, 0.7986, 0.3063], ["O", 0.8674, 0.131, 0.8292], ["O", 0.0748, 0.6064, 0.1966], ["Ba", 0.8332, 0.6024, 0.5621], ["Ba", 0.9212, 0.9397, 0.7929], ["O", 0.7213, 0.0172, 0.6006], ["O", 0.8941, 0.3978, 0.2759], ["O", 0.2527, 0.4875, 0.1519], ["O", 0.8606, 0.5417, 0.0479], ["O", 0.4803, 0.2462, 0.939], ["O", 0.0928, 0.8188, 0.8545], ["O", 0.6488, 0.5596, 0.2034], ["O", 0.2303, 0.5788, 0.3353], ["O", 0.4143, 0.0982, 0.0609], ["Ba", 0.1796, 0.9023, 0.625], ["O", 0.0397, 0.0576, 0.1471], ["Ba", 0.8537, 0.6237, 0.2504], ["Ba", 0.721, 0.3707, 0.1226], ["O", 0.0226, 0.8509, 0.1551], ["Ba", 0.0783, 0.1232, 0.4127], ["O", 0.4869, 0.9266, 0.2494], ["Ba", 0.9895, 0.7032, 0.0142], ["O", 0.3643, 0.1737, 0.3425], ["O", 0.4621, 0.5226, 0.925], ["O", 0.0725, 0.2798, 0.2648], ["Ba", 0.3458, 0.9588, 0.392], ["O", 0.7954, 0.7929, 0.6882], ["O", 0.6988, 0.9807, 0.3985], ["Ba", 0.2883, 0.3963, 0.9648], ["O", 0.6352, 0.7169, 0.7964], ["O", 0.0099, 0.2874, 0.53], ["O", 0.1579, 0.2688, 0.0072], ["O", 0.8447, 0.3902, 0.618], ["Si", 0.1038, 0.9457, 0.1416], ["O", 0.9297, 0.7013, 0.4316], ["O", 0.1471, 0.0185, 0.8395], ["Ba", 0.092, 0.4458, 0.3982], ["O", 0.2425, 0.0693, 0.5578], ["O", 0.713, 0.5504, 0.4017], ["Ba", 0.6914, 0.1654, 0.9173], ["O", 0.8818, 0.1928, 0.3101], ["O", 0.6056, 0.1907, 0.1004], ["Ba", 0.8639, 0.9877, 0.2369], ["O", 0.2709, 0.6965, 0.1723], ["Si", 0.1762, 0.909, 0.8977], ["Ba", 0.1005, 0.7809, 0.3389], ["O", 0.0288, 0.3418, 0.7262]]}, "run_times": ["r²SCAN and HSE06 on the channel's crystal in our DFT code (4 atoms): 11 s on 16 vCPUs (Intel Xeon).", "melt and quench of the insulator on the channel with PET-MAD, 10 runs (276 atoms): 1,271 to 3,115 s each on 16 vCPUs (AMD EPYC).", "r²SCAN relaxation of the stack in our DFT code, 10 runs (366 atoms): 627 to 1,611 s each on 16 vCPUs (Intel Xeon).", "melt, quench and vibrations of the glass with PET-MAD, on its energy's gradient, 6 runs (99 atoms): 2,993 to 3,526 s each on 4 vCPUs (AMD EPYC).", "r²SCAN relaxation of the glass in our DFT code, 6 runs (99 atoms): 310 to 1,284 s each on 16 vCPUs (AMD EPYC, Intel Xeon).", "levels of the glass in our DFT code, once with HSE06 and twice with dielectric-dependent PBE0, 6 runs (99 atoms): 324 to 352 s each on 16 vCPUs (AMD EPYC)."]}